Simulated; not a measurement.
{"formula": "La16Ni8O33", "space_group": "I-4", "property": "band gap", "method": {"name": "HSE06, without phonons or spin–orbit coupling", "program": "dft", "known_error": "In our tests HSE06 and r²SCAN disagreed on which magnets are half-metals, as on Co₂MnSi and Co₂FeSi, and we have no test of one spin's gap against measurement."}, "notes": ["HSE06 exaggerates a metal's splitting of the spins, and can make a half-metal of one that really has no such gap, or no moments.", "The calculation keeps the crystal's symmetry, so it could miss a gap that needs orbitals or charges to order, or atoms to pair.", "The remaining notes are on the crystal's structure and ground state.", "r²SCAN+U can choose the wrong magnetic order, or give one to a crystal that really has none."], "caution": "The crystal's structure or ground state is in some doubt; see the notes after the results.", "values": {"band_gap_eV": 0.0, "gap_of_one_spin_eV": 4.31, "sizes_of_the_largest_moments_within_atomic_spheres_μB": {"Ni": 1.57}}, "structure": {"cell": {"a": 7.789, "c": 25.208}, "sites": [["La", "8g", 0.0022, 0.2552, 0.4446], ["La", "8g", 0.0096, 0.2442, 0.3057], ["La", "8g", 0.0066, 0.2509, 0.8067], ["La", "8g", 0.0139, 0.7554, 0.947], ["Ni", "8g", 0.0007, 0.747, 0.1255], ["Ni", "8g", 0.0018, 0.2507, 0.6236], ["O", "2a", 0, 0, 0], ["O", "4e", 0, 0, 0.1206], ["O", "4e", 0, 0, 0.3719], ["O", "4f", 0, 0.5, 0.1373], ["O", "4f", 0, 0.5, 0.6261], ["O", "8g", 0.0201, 0.3071, 0.0412], ["O", "8g", 0.0345, 0.2452, 0.538], ["O", "8g", 0.0306, 0.7467, 0.7135], ["O", "8g", 0.0313, 0.7651, 0.214], ["O", "8g", 0.2453, 0.2516, 0.8818], ["O", "8g", 0.2496, 0.25, 0.1328]], "relaxed_in": "r²SCAN+U (U = 2.4 eV on Ni)", "starting_structure": "a calculated one from the Materials Project"}, "ground_state": {"method": "r²SCAN+U", "program": "dft", "energy_above_hull_meV_per_atom": 15, "band_gap_eV": 0.0, "magnetic_order": "ferromagnetic", "kind_of_order_is_decided_in_this_method": false}, "notes_on_the_results": {"notes": ["It is a half-metal in HSE06: the minority spin has a gap of 4.31 eV, with the Fermi level about 1.5 eV above the gap's lower edge.", "In r²SCAN+U it is a half-metal too.", "The remaining notes are on the crystal's structure and ground state.", "The magnetic order is undecided, since the lowest states are too close to rank with confidence.", "The ground state's Fermi level lies about 1.2 eV below a gap of about 1.0 eV, with 2 holes between them for every 57 atoms.", "The crystal comes out as a metal with its U, which suits insulators: a U favours moments, and an order of charges or orbitals that would open a gap can be missed."]}, "run_times": {"this_property": ["HSE06 single point with band energies, 2 runs (57 atoms, 9 k-points, bands at 4 k-points, spin-polarised): 2.4 to 2.6 min each on 32 vCPUs (AMD EPYC).", "PBEsol+U single point, 2 runs (57 atoms, 9 k-points, spin-polarised): 35 to 47 s each on 4 vCPUs (AMD EPYC).", "PBEsol+U search for the lowest filling of the orbitals (57 atoms, 9 k-points, spin-polarised, light settings): 7.6 min on 16 vCPUs (AMD EPYC).", "Together these used 4.8 vCPU-hours."]}}